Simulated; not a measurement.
{"formula": "C8H4CuN4NiS4", "space_group": "P4_2/mmc", "property": "phonon spectrum", "method": {"name": "harmonic phonons by finite displacements in r²SCAN+rVV10", "program": "The DFT code for the forces and phonopy 4.13 for the interpolation, with our own scripts for the force constants and sums", "known_error": "In our tests on crystals that r²SCAN makes magnetic metals, the highest optical frequency at Γ, without any longitudinal shift, was typically 4% from the measured one and at worst 19% (12 crystals), but it gave a stable ferromagnet (hcp Co) a large imaginary mode in two programs."}, "notes": ["The force constants are from frozen waves at 6 distinct wavevectors, on a superlattice that is at least 13 Å across. The softest waves were calculated again with more k-points.", "The electrons are smeared by 0.15 eV, which weakens any anomaly that comes from the Fermi surface.", "The sums over the modes are given whether or not the crystal survives to each temperature, and leave out anharmonicity, thermal expansion, the electrons' part and the spins' part.", "The k-points can move a metal's low modes far: in our tests a denser mesh raised one by half in one metal, and made a large imaginary one real in another.", "The spectrum is that of this magnetic state, and weak moments that the real metal lacks could hide an instability.", "An instability that the Fermi surface causes between the calculated wavevectors could be missed, as could a weak one to a uniform strain.", "The Debye temperature is that of a Debye spectrum with the same mean frequency, and can lie far from the usual one, which rests on the sound waves.", "The dispersion's lines are in the reciprocal axes of the conventional cell, and run from Γ up to the wave that doubles the primitive cell. A point with * is interpolated, which is least sure for the lowest branches, and can make a real mode imaginary. Only the lowest and the highest modes are listed, and … stands for the rest.", "The remaining notes are on the crystal's structure and ground state.", "Without a U, r²SCAN+rVV10 can turn an insulating salt or complex with moments into a metal.", "r²SCAN+rVV10 can give a metal moments that are too large, or that the real one lacks, and can choose the wrong order."], "caution": "Some of these results are doubtful; see the notes after them.", "values": {"has_imaginary_modes": null, "highest_frequency_cm-1": 3227, "optical_frequencies_at_gamma_cm-1": [28, 28, 56, 56, 60, 70, 75, 84, 86, 100, 100, 106, 106, 131, 144, 144, 147, 147, 173, 177, 179, 185, 195, 195, 212, 254, 254, 266, 266, 269, 269, 274, 274, 281, 281, 285, 285, 299, 305, 353, 353, 365, 366, 376, 380, 419, 419, 447, 447, 488, 488, 501, 501, 508, 508, 516, 516, 529, 531, 536, 537, 539, 541, 548, 552, 708, 709, 737, 739, 749, 751, 753, 755, 779, 779, 782, 782, 836, 836, 836, 836, 919, 919, 920, 920, 1077, 1079, 1083, 1085, 1128, 1128, 1129, 1129, 1183, 1189, 1193, 1206, 1211, 1211, 1212, 1212, 1297, 1297, 1298, 1299, 1331, 1332, 1338, 1341, 1430, 1430, 1431, 1431, 1468, 1468, 1468, 1468, 1564, 1568, 1569, 1573, 3214, 3214, 3214, 3214, 3227, 3227, 3227, 3227], "frequencies_at_zone_boundary_cm-1": {"M": [9, 19, 24, 37, 37, 52, 89, 89, 92, 93, 93, 101, 103, 129, 129, 138, 142, 145, 162, 176, 176, 187, 190, 192, 194, 194, 196, 196, 201, 204, 240, 249, 266, 267, 267, 268, 268, 270, 282, 292, 296, 296, 353, 358, 358, 371, 371, 374, 421, 423, 446, 449, 473, 475, 489, 496, 511, 517, 523, 524, 529, 529, 535, 535, 545, 545, 549, 549, 731, 731, 732, 732, 753, 753, 755, 755, 779, 781, 782, 785, 833, 834, 835, 836, 920, 920, 921, 921, 1085, 1085, 1088, 1088, 1116, 1117, 1135, 1136, 1188, 1188, 1195, 1195, 1205, 1208, 1212, 1213, 1295, 1295, 1296, 1296, 1329, 1329, 1336, 1336, 1428, 1432, 1437, 1440, 1464, 1465, 1474, 1474, 1567, 1567, 1571, 1571, 3214, 3214, 3215, 3215, 3226, 3226, 3226, 3226], "Z": [12, 12, 16, 16, 39, 39, 72, 72, 76, 76, 76, 76, 86, 86, 115, 115, 144, 144, 147, 147, 149, 149, 178, 178, 194, 194, 202, 202, 259, 259, 260, 260, 270, 270, 275, 275, 281, 281, 285, 285, 302, 302, 353, 353, 366, 366, 378, 378, 419, 419, 447, 447, 488, 488, 501, 501, 509, 509, 515, 515, 530, 530, 536, 536, 540, 540, 550, 550, 709, 709, 738, 738, 749, 749, 754, 754, 780, 780, 782, 782, 836, 836, 836, 836, 919, 919, 920, 920, 1079, 1079, 1083, 1083, 1128, 1128, 1129, 1129, 1185, 1185, 1200, 1200, 1211, 1211, 1212, 1212, 1296, 1296, 1298, 1298, 1334, 1334, 1337, 1337, 1430, 1430, 1431, 1431, 1467, 1467, 1468, 1468, 1566, 1566, 1571, 1571, 3214, 3214, 3214, 3214, 3227, 3227, 3227, 3227], "A": [14, 14, 37, 37, 38, 38, 91, 91, 91, 91, 96, 96, 116, 116, 134, 134, 145, 145, 173, 173, 176, 176, 194, 194, 196, 196, 196, 196, 198, 198, 244, 244, 267, 267, 268, 268, 277, 277, 279, 279, 296, 296, 358, 358, 364, 364, 371, 371, 422, 422, 447, 447, 474, 474, 492, 492, 514, 514, 524, 524, 529, 529, 535, 535, 545, 545, 548, 548, 731, 731, 731, 731, 753, 753, 755, 755, 780, 780, 784, 784, 833, 833, 836, 836, 920, 920, 921, 921, 1086, 1086, 1088, 1088, 1116, 1116, 1136, 1136, 1188, 1188, 1194, 1194, 1206, 1206, 1213, 1213, 1295, 1295, 1297, 1297, 1332, 1332, 1334, 1334, 1430, 1430, 1439, 1439, 1464, 1464, 1474, 1474, 1569, 1569, 1569, 1569, 3214, 3214, 3215, 3215, 3226, 3226, 3227, 3227], "X": [17, 30, 37, 38, 38, 40, 51, 60, 78, 80, 91, 95, 107, 119, 120, 120, 127, 131, 140, 149, 177, 179, 190, 191, 194, 202, 218, 219, 224, 230, 254, 257, 260, 263, 268, 271, 275, 277, 281, 282, 296, 302, 353, 358, 363, 367, 371, 378, 420, 422, 448, 448, 491, 491, 499, 501, 503, 505, 511, 511, 529, 531, 536, 539, 545, 545, 548, 548, 722, 724, 732, 733, 751, 751, 752, 753, 780, 781, 784, 785, 835, 835, 835, 835, 919, 920, 920, 921, 1077, 1082, 1086, 1089, 1127, 1127, 1128, 1129, 1186, 1188, 1195, 1196, 1210, 1211, 1212, 1212, 1295, 1297, 1297, 1298, 1329, 1332, 1336, 1339, 1430, 1431, 1434, 1437, 1468, 1468, 1469, 1470, 1567, 1567, 1570, 1571, 3214, 3214, 3214, 3215, 3227, 3227, 3227, 3227], "R": [23, 24, 34, 36, 37, 41, 51, 61, 78, 81, 90, 102, 109, 118, 118, 121, 126, 129, 131, 156, 177, 178, 191, 194, 194, 198, 219, 219, 224, 230, 254, 257, 261, 262, 268, 270, 275, 277, 281, 282, 296, 302, 353, 358, 364, 366, 371, 378, 420, 422, 447, 448, 491, 491, 500, 501, 504, 505, 510, 511, 530, 533, 535, 538, 545, 545, 548, 548, 723, 724, 732, 733, 751, 752, 752, 753, 781, 781, 783, 784, 834, 834, 835, 836, 919, 920, 920, 921, 1077, 1082, 1087, 1089, 1126, 1127, 1128, 1129, 1187, 1189, 1194, 1195, 1211, 1211, 1211, 1212, 1295, 1296, 1297, 1298, 1332, 1334, 1334, 1336, 1430, 1431, 1434, 1436, 1467, 1468, 1469, 1469, 1568, 1568, 1569, 1569, 3214, 3214, 3214, 3215, 3227, 3227, 3227, 3227]}, "dispersion_cm-1": {"(ζ, 0, 0)": {"ζ = 0": [0, 0, 0, 28, 28, 56, 56, 60, 70, 75, 84, 86, 100, 100, 106, 106, 131, 144, 144, 147, 147, 173, 177, "…", 3214, 3214, 3214, 3214, 3227, 3227, 3227, 3227], "ζ = 1/4*": [8, 16, 28, 51, 53, 54, 58, 59, 75, 75, 81, 82, 106, 106, 112, "…", 3214, 3214, 3214, 3227, 3227, 3227, 3227], "ζ = 1/2": [17, 30, 37, 38, 38, 40, 51, 60, 78, 80, 91, 95, 107, 119, 120, "…", 3214, 3215, 3227, 3227, 3227, 3227]}, "(ζ, ζ, 0)": {"ζ = 0": [0, 0, 0, 28, 28, 56, 56, 60, 70, 75, 84, 86, 100, 100, 106, 106, 131, 144, 144, 147, 147, 173, 177, "…", 3214, 3214, 3214, 3214, 3227, 3227, 3227, 3227], "ζ = 1/4*": [21, 40, 41, 48, 48, 65, 68, 72, 74, 74, 79, 89, 110, 113, 117, "…", 3214, 3214, 3215, 3227, 3227, 3227, 3227], "ζ = 1/2": [9, 19, 24, 37, 37, 52, 89, 89, 92, 93, 93, 101, 103, 129, 129, 138, 142, 145, "…", 3214, 3214, 3215, 3215, 3227, 3227, 3227, 3227]}, "(0, 0, ζ)": {"ζ = 0": [0, 0, 0, 28, 28, 56, 56, 60, 70, 75, 84, 86, 100, 100, 106, 106, 131, 144, 144, 147, 147, 173, 177, "…", 3214, 3214, 3214, 3214, 3227, 3227, 3227, 3227], "ζ = 1/4*": [6, 6, 21, 23, 23, 54, 63, 63, 71, 74, 85, 86, 90, 90, 112, 112, 137, 144, 144, 147, 147, 163, "…", 3214, 3214, 3227, 3227, 3227, 3227], "ζ = 1/2": [12, 12, 16, 16, 39, 39, 72, 72, 76, 76, 76, 76, 85, 85, 115, 115, 144, 144, 147, 147, 149, 149, 178, 178, 194, 194, 202, 202, 259, 259, "…", 1571, 1571, 3214, 3214, 3214, 3214, 3227, 3227, 3227, 3227]}}, "density_of_states": {"bin_width_cm-1": 200, "percent_of_modes": [20, 17, 15, 9, 6, 9, 9, 9, 0, 0, 0, 0, 0, 0, 0, 0, 6]}, "mean_frequency_cm-1": 818, "mean_frequency_by_element_cm-1": {"Cu": 197, "Ni": 237, "C": 850, "N": 731, "H": 1670, "S": 287}, "debye_temperature_of_the_mean_frequency_K": 1569, "widest_gap_cm-1": 1641, "branch_groups": [{"branches": 42, "range_cm-1": [0, 305], "kinetic_energy_percent": {"S": 33, "C": 26, "N": 15, "Cu": 14}}, {"branches": 6, "range_cm-1": [353, 380], "kinetic_energy_percent": {"S": 53, "Ni": 30, "C": 10}}, {"branches": 2, "range_cm-1": [419, 423], "kinetic_energy_percent": {"S": 66, "C": 26}}, {"branches": 2, "range_cm-1": [446, 449], "kinetic_energy_percent": {"S": 65, "C": 18, "Ni": 11}}, {"branches": 16, "range_cm-1": [473, 552], "kinetic_energy_percent": {"C": 41, "N": 31, "S": 20}}, {"branches": 4, "range_cm-1": [708, 739], "kinetic_energy_percent": {"N": 68, "C": 21}}, {"branches": 4, "range_cm-1": [749, 755], "kinetic_energy_percent": {"C": 71, "N": 26}}, {"branches": 4, "range_cm-1": [779, 785], "kinetic_energy_percent": {"H": 81, "C": 18}}, {"branches": 4, "range_cm-1": [833, 836], "kinetic_energy_percent": {"C": 74, "N": 11}}, {"branches": 4, "range_cm-1": [919, 921], "kinetic_energy_percent": {"H": 71, "C": 29}}, {"branches": 4, "range_cm-1": [1077, 1089], "kinetic_energy_percent": {"C": 55, "N": 29, "H": 14}}, {"branches": 4, "range_cm-1": [1116, 1136], "kinetic_energy_percent": {"N": 47, "C": 42}}, {"branches": 8, "range_cm-1": [1183, 1213], "kinetic_energy_percent": {"C": 59, "H": 35}}, {"branches": 4, "range_cm-1": [1295, 1299], "kinetic_energy_percent": {"C": 66, "N": 32}}, {"branches": 4, "range_cm-1": [1329, 1341], "kinetic_energy_percent": {"C": 51, "H": 28, "N": 20}}, {"branches": 4, "range_cm-1": [1428, 1440], "kinetic_energy_percent": {"C": 38, "N": 34, "H": 28}}, {"branches": 4, "range_cm-1": [1464, 1474], "kinetic_energy_percent": {"C": 48, "H": 28, "N": 24}}, {"branches": 4, "range_cm-1": [1564, 1573], "kinetic_energy_percent": {"C": 74, "H": 16}}, {"branches": 4, "range_cm-1": [3214, 3215], "kinetic_energy_percent": {"H": 92}}, {"branches": 4, "range_cm-1": [3226, 3227], "kinetic_energy_percent": {"H": 91}}], "zero_point_energy_meV_per_atom": 152.1, "vibrational_free_energy_meV_per_atom": {"50 K": 152, "100 K": 150, "200 K": 143, "298 K": 131, "600 K": 69, "1000 K": -55}, "vibrational_entropy_J_per_K_mol_atoms": {"50 K": 1.9, "100 K": 4.5, "200 K": 9.6, "298 K": 13.9, "600 K": 24.7, "1000 K": 34.9}, "isochoric_heat_capacity_J_per_K_mol_atoms": {"50 K": 2.6, "100 K": 5.3, "200 K": 9.4, "298 K": 12.5, "600 K": 18.3, "1000 K": 21.4}, "isochoric_specific_heat_at_298_K_J_per_g_K": 0.675, "mean_on_site_force_constant_N_per_m": {"Cu": 178, "Ni": 262, "C": 726, "N": 607, "H": 234, "S": 244}, "rms_displacement_along_one_axis_at_298_K_Å": null, "rms_displacement_along_one_axis_at_0_K_Å": null, "rms_displacement_by_axis_at_298_K_Å": null}, "structure": {"cell": {"a": 6.797, "c": 16.152}, "sites": [["Cu", "2e", 0, 0, 0.25], ["Ni", "2c", 0, 0.5, 0], ["C", "8o", 0, 0.399, 0.3285], ["C", "8o", 0, 0.395, 0.1853], ["N", "8o", 0, 0.2961, 0.2569], ["H", "8o", 0, 0.3154, 0.3853], ["S", "8o", 0, 0.273, 0.0927]], "relaxed_in": "r²SCAN+rVV10", "starting_structure": "a measured one from the Crystallography Open Database"}, "ground_state": {"method": "r²SCAN+rVV10", "program": "dft", "energy_above_hull_meV_per_atom": 255, "magnetic_order": "ferromagnetic", "kind_of_order_is_decided_in_this_method": false}, "notes_on_the_results": {"notes": ["The mode of 9 cm⁻¹ at M is within the calculation's noise of zero, and so might be imaginary.", "The zone's boundary is listed only where a wave doubles the cell. The softest mode there has 52% of its kinetic energy on S, 30% on Ni and 15% on C, and moves the atoms mostly perpendicular to c. H moves furthest.", "A mode at Γ or on the zone's boundary is too soft, beside the calculation's noise, to be sure of its frequency or that it's real, so the displacements are unsettled and may be far off, and the sums at 50 to 200 K are less sure than the rest.", "The forces are those of its calculated ferromagnetic order at 0 K.", "The remaining notes are on the crystal's structure and ground state.", "The magnetic order is undecided, since the lowest states are too close to rank with confidence.", "The ground state's Fermi level lies about 0.3 eV below a gap of about 0.7 eV, with 2 holes between them for every 44 atoms."]}, "run_times": {"this_property": ["r²SCAN+rVV10 single point, 139 runs (spin-polarised): from 40 s (44 atoms, 64 k-points) to 15 min (88 atoms, 64 k-points) on 16 vCPUs, summing to 11 h.", "phonopy, phonon spectrum and thermal properties from given force constants (44 atoms): 2 s on 4 vCPUs (AMD EPYC).", "phonopy, phonon density of states from given force constants (44 atoms): 2 s on 4 vCPUs (AMD EPYC).", "phonopy, phonon dispersion from given force constants (44 atoms): 1 s on 4 vCPUs (AMD EPYC).", "Together these used 176 vCPU-hours."]}}